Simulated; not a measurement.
{"formula": "Sc4CCl5", "space_group": "C2/m", "property": "orbital make-up of the electronic states", "method": {"name": "r²SCAN, with Löwdin's projections of the states", "program": "our DFT code", "known_error": "In our tests on 61 crystals, our DFT code and VASP agreed within 0.05 eV on a centre and 1 point on a share nine times in ten, but another choice of orbitals often changes a share by 10 to 60% of itself, and typically moves a centre by 0.1 eV, or by 0.3 for an early metal's d and 0.7 for a metal's p."}, "notes": ["Our DFT code projects the states on free atoms' orbitals, made orthogonal by Löwdin's method, and our own script averages over energy, so counts and shares are approximate.", "A shell's centre is the mean energy of the middle 80% of its filled states, over all its element's atoms, and its marks are the means around their 10% and 90% points. Its count includes its share of the bonds, so a formally empty shell has one too.", "Energies are from the Fermi level, and states are counted down to −17 eV. A shell may have gaps between its marks, so its centre is a mean and needn't be a level. Weight in a distant band can pull a mark far out, and the centre too.", "Densities of states are of both spins, and are converged to about 5%, except beside narrow peaks and in dips. Those at the Fermi level are averaged over about 0.1 eV, so beside a steep edge they take in its tail.", "The rest of the states lies in shells that aren't named, such as most elements' outer s, or in no orbital, as between the atoms. Most metals' empty p shells aren't projected on, so their neighbours' counts and shares take in part of that weight.", "The d shell of Sc is wide enough to take in part of the neighbours' states, so its weight in the filled states and at the Fermi level can be too high."], "structure": {"cell": {"a": 15.986, "b": 3.498, "c": 7.276, "beta": 103.39}, "sites": [["Sc", "4i", 0.1413, 0, 0.0763], ["Sc", "4i", 0.4998, 0, 0.206], ["C", "2a", 0, 0, 0], ["Cl", "2c", 0, 0, 0.5], ["Cl", "4i", 0.33, 0, 0.1633], ["Cl", "4i", 0.3354, 0, 0.6643]], "relaxed_in": "r²SCAN", "starting_structure": "a calculated one, made by putting other elements into a structure from the Materials Project or the Crystallography Open Database and relaxing it with the learned potential PET-OMat"}, "values": {"filled_shells": {"Sc 3d": {"electrons_per_atom": 1.8, "centre_eV": -3.09, "lower_mark_eV": -7.6, "upper_mark_eV": -0.2}, "C 2p": {"electrons_per_atom": 3.5, "centre_eV": -3.14, "lower_mark_eV": -3.8, "upper_mark_eV": -2.8}, "Cl 3p": {"electrons_per_atom": 5.4, "centre_eV": -6.32, "lower_mark_eV": -7.5, "upper_mark_eV": -5.2}}, "states_at_the_fermi_level_per_eV_per_atom": 0.4, "mean_states_per_eV_per_atom_in_ranges_from_the_fermi_level": {"−1.5 to 0 eV": 0.2, "−0.3 to 0 eV": 0.35, "0 to 0.3 eV": 0.32, "0 to 1.5 eV": 0.4}, "shares_at_the_fermi_level_percent": {"Sc 3d": 88, "Cl 3p": 6, "C 2p": 1, "the rest": 4}, "states_at_the_fermi_level_per_eV_per_atom_of_its_element": {"Sc 3d": 0.88, "C 2p": 0.052, "Cl 3p": 0.046}}, "ground_state": {"method": "r²SCAN", "program": "our DFT code", "energy_above_hull_meV_per_atom": 0, "magnetic_order": "none"}, "notes_on_the_results": {"notes": ["Within 1.5 eV of the Fermi level the density of states, per eV and atom and averaged over about 0.1 eV, is highest (1.16) at the upper end of that range. Unaveraged, it is under 0.002, as in a gap or a very light band, from about −2.54 to −0.99 eV."]}, "run_times": {"this_property": ["Our DFT code, r²SCAN single point with density of states (10 atoms, 500 k-points, 3,610-point k-mesh for the density of states): 65 s on 16 vCPUs (Intel Xeon)."]}}